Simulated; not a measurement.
{"series": "on TiN(111), with a full layer of NH in the places of the next N: MCl₄ binds at N–H and loses Cl as HCl", "what_changes": "the central atom M", "about": "These values are gathered from the members' own records, and the series may have further members that aren't given here. A pair of members is compared in the methods that have both. The methods disagree on it if two put it in opposite orders, each by more than any stated margin, and it's otherwise too close to tell if one is within that margin. Signs are counted likewise. A percentage is null where the mean size is within the margin. Agreement between methods doesn't show that they're right.", "quantities": [{"quantity": "the barrier from the lowest earlier minimum on the surface to the saddle, in eV", "methods_and_checks": ["Plane-wave PAW DFT on slabs in the DFT code, with no zero-point terms. A learned potential proposed the structures, r²SCAN+rVV10 converged them, and any other method is a single point on those. This sort of step missed our check against measurements. Against 4 measured apparent activation energies, of silanes with silica's OH and of water with Al–CH₃, with zero-point terms added, r²SCAN+rVV10 was off by 0.27 eV on average (31% of their mean size), and too low in 2. On the same structures the error was 0.26 eV (30%) in HSE06-D3(BJ), 0.28 eV (33%) in rev-vdW-DF2, 0.48 eV (56%) in RPBE. Of 5 differences over 0.3 eV between those cases, r²SCAN+rVV10 had the right sign in 3, and was off by 0.45 eV (55%) on average. One reference was measured in supercritical CO₂, and one is our slope through two measured rates. No barrier of a metal precursor, or on a nitride, was checked. As a rough test of energies, one molecule's ligand exchanges in r²SCAN+rVV10 released this share of a whole cycle's measured heat, which includes the film's condensation: 72% for Al₂O₃. RPBE has no dispersion term, so can put a state that dispersion binds, as it does a large adsorbed molecule, far too high. The methods' agreement is therefore also counted without it."], "members": [{"member": "Hf", "r²SCAN+rVV10": 0.41, "rev-vdW-DF2": 0.37, "RPBE": 0.4}, {"member": "Si", "note": "Its own record lists a doubt.", "r²SCAN+rVV10": 1.2, "rev-vdW-DF2": 1.13, "RPBE": 2.02}, {"member": "Ti", "note": "Its own record lists a doubt.", "r²SCAN+rVV10": 0.86, "rev-vdW-DF2": 1.03, "RPBE": 1.78}, {"member": "Zr", "r²SCAN+rVV10": 0.52, "rev-vdW-DF2": 0.46, "RPBE": 0.47}], "agreement": {"margin": 0.03, "all methods but RPBE": {"on_each_member's_sign": {"agree": 4, "disagree": 0}, "on_each_pair's_order": {"agree": 6, "disagree": 0}}, "all methods": {"on_each_member's_sign": {"agree": 4, "disagree": 0}, "on_each_pair's_order": {"agree": 6, "disagree": 0}}, "rev-vdW-DF2 against r²SCAN+rVV10": {"on_each_member's_sign": {"agree": 4, "disagree": 0}, "on_each_pair's_order": {"agree": 6, "disagree": 0}, "mean_difference": 0.0, "mean_absolute_difference_as_percent_of_the_mean_size": 11.4, "mean_absolute_difference_in_changes_between_members_as_percent_of_their_mean_size": 27.3}, "RPBE against r²SCAN+rVV10": {"on_each_member's_sign": {"agree": 4, "disagree": 0}, "on_each_pair's_order": {"agree": 6, "disagree": 0}, "mean_difference": 0.42, "mean_absolute_difference_as_percent_of_the_mean_size": 60.2, "mean_absolute_difference_in_changes_between_members_as_percent_of_their_mean_size": 138.0}}}, {"quantity": "the largest rise on the whole way from the reactants to the products, any desorption included, in eV", "methods_and_checks": ["Plane-wave PAW DFT on slabs in the DFT code, with no zero-point terms. A learned potential proposed the structures, r²SCAN+rVV10 converged them, and any other method is a single point on those. This sort of step missed our check against measurements. Against 4 measured apparent activation energies, of silanes with silica's OH and of water with Al–CH₃, with zero-point terms added, r²SCAN+rVV10 was off by 0.27 eV on average (31% of their mean size), and too low in 2. On the same structures the error was 0.26 eV (30%) in HSE06-D3(BJ), 0.28 eV (33%) in rev-vdW-DF2, 0.48 eV (56%) in RPBE. Of 5 differences over 0.3 eV between those cases, r²SCAN+rVV10 had the right sign in 3, and was off by 0.45 eV (55%) on average. One reference was measured in supercritical CO₂, and one is our slope through two measured rates. No barrier of a metal precursor, or on a nitride, was checked. As a rough test of energies, one molecule's ligand exchanges in r²SCAN+rVV10 released this share of a whole cycle's measured heat, which includes the film's condensation: 72% for Al₂O₃. RPBE has no dispersion term, so can put a state that dispersion binds, as it does a large adsorbed molecule, far too high. The methods' agreement is therefore also counted without it."], "members": [{"member": "Hf", "r²SCAN+rVV10": 0.44, "rev-vdW-DF2": 0.4, "RPBE": 0.8}, {"member": "Si", "note": "Its own record lists a doubt.", "r²SCAN+rVV10": 1.2, "rev-vdW-DF2": 1.13, "RPBE": 2.24}, {"member": "Ti", "note": "Its own record lists a doubt.", "r²SCAN+rVV10": 0.86, "rev-vdW-DF2": 1.03, "RPBE": 1.78}, {"member": "Zr", "r²SCAN+rVV10": 0.52, "rev-vdW-DF2": 0.46, "RPBE": 0.79}], "agreement": {"margin": 0.03, "all methods but RPBE": {"on_each_member's_sign": {"agree": 4, "disagree": 0}, "on_each_pair's_order": {"agree": 6, "disagree": 0}}, "all methods": {"on_each_member's_sign": {"agree": 4, "disagree": 0}, "on_each_pair's_order": {"agree": 5, "disagree": 0, "too_close_to_tell": 1}}, "rev-vdW-DF2 against r²SCAN+rVV10": {"on_each_member's_sign": {"agree": 4, "disagree": 0}, "on_each_pair's_order": {"agree": 6, "disagree": 0}, "mean_difference": 0.0, "mean_absolute_difference_as_percent_of_the_mean_size": 11.3, "mean_absolute_difference_in_changes_between_members_as_percent_of_their_mean_size": 28.2}, "RPBE against r²SCAN+rVV10": {"on_each_member's_sign": {"agree": 4, "disagree": 0}, "on_each_pair's_order": {"agree": 5, "disagree": 0, "too_close_to_tell": 1}, "mean_difference": 0.648, "mean_absolute_difference_as_percent_of_the_mean_size": 85.8, "mean_absolute_difference_in_changes_between_members_as_percent_of_their_mean_size": 109.5}}}, {"quantity": "the saddle's energy from the gas, in eV", "methods_and_checks": ["Plane-wave PAW DFT on slabs in the DFT code, with no zero-point terms. A learned potential proposed the structures, r²SCAN+rVV10 converged them, and any other method is a single point on those. This sort of step missed our check against measurements. Against 4 measured apparent activation energies, of silanes with silica's OH and of water with Al–CH₃, with zero-point terms added, r²SCAN+rVV10 was off by 0.27 eV on average (31% of their mean size), and too low in 2. On the same structures the error was 0.26 eV (30%) in HSE06-D3(BJ), 0.28 eV (33%) in rev-vdW-DF2, 0.48 eV (56%) in RPBE. Of 5 differences over 0.3 eV between those cases, r²SCAN+rVV10 had the right sign in 3, and was off by 0.45 eV (55%) on average. One reference was measured in supercritical CO₂, and one is our slope through two measured rates. No barrier of a metal precursor, or on a nitride, was checked. As a rough test of energies, one molecule's ligand exchanges in r²SCAN+rVV10 released this share of a whole cycle's measured heat, which includes the film's condensation: 72% for Al₂O₃. RPBE has no dispersion term, so can put a state that dispersion binds, as it does a large adsorbed molecule, far too high. The methods' agreement is therefore also counted without it."], "members": [{"member": "Hf", "r²SCAN+rVV10": -1.14, "rev-vdW-DF2": -0.95, "RPBE": 0.8}, {"member": "Si", "note": "Its own record lists a doubt.", "r²SCAN+rVV10": 0.8, "rev-vdW-DF2": 0.78, "RPBE": 2.24}, {"member": "Ti", "note": "Its own record lists a doubt.", "r²SCAN+rVV10": -0.28, "rev-vdW-DF2": 0.14, "RPBE": 1.51}, {"member": "Zr", "r²SCAN+rVV10": -1.13, "rev-vdW-DF2": -0.96, "RPBE": 0.79}], "agreement": {"margin": 0.03, "all methods but RPBE": {"on_each_member's_sign": {"agree": 3, "disagree": 1}, "on_each_pair's_order": {"agree": 5, "disagree": 0, "too_close_to_tell": 1}}, "all methods": {"on_each_member's_sign": {"agree": 1, "disagree": 3}, "on_each_pair's_order": {"agree": 5, "disagree": 0, "too_close_to_tell": 1}}, "rev-vdW-DF2 against r²SCAN+rVV10": {"on_each_member's_sign": {"agree": 3, "disagree": 1}, "on_each_pair's_order": {"agree": 5, "disagree": 0, "too_close_to_tell": 1}, "mean_difference": 0.19, "mean_absolute_difference_as_percent_of_the_mean_size": 23.9, "mean_absolute_difference_in_changes_between_members_as_percent_of_their_mean_size": 20.1}, "RPBE against r²SCAN+rVV10": {"on_each_member's_sign": {"agree": 1, "disagree": 3}, "on_each_pair's_order": {"agree": 5, "disagree": 0, "too_close_to_tell": 1}, "mean_difference": 1.77, "mean_absolute_difference_as_percent_of_the_mean_size": 211.6, "mean_absolute_difference_in_changes_between_members_as_percent_of_their_mean_size": 24.4}}}, {"quantity": "the adsorption energy, in eV", "methods_and_checks": ["Plane-wave PAW DFT on slabs in the DFT code, with no zero-point terms. A learned potential proposed the structures, r²SCAN+rVV10 converged them, and any other method is a single point on those. This sort of step missed our check against measurements. Against 4 measured apparent activation energies, of silanes with silica's OH and of water with Al–CH₃, with zero-point terms added, r²SCAN+rVV10 was off by 0.27 eV on average (31% of their mean size), and too low in 2. On the same structures the error was 0.26 eV (30%) in HSE06-D3(BJ), 0.28 eV (33%) in rev-vdW-DF2, 0.48 eV (56%) in RPBE. Of 5 differences over 0.3 eV between those cases, r²SCAN+rVV10 had the right sign in 3, and was off by 0.45 eV (55%) on average. One reference was measured in supercritical CO₂, and one is our slope through two measured rates. No barrier of a metal precursor, or on a nitride, was checked. As a rough test of energies, one molecule's ligand exchanges in r²SCAN+rVV10 released this share of a whole cycle's measured heat, which includes the film's condensation: 72% for Al₂O₃. RPBE has no dispersion term, so can put a state that dispersion binds, as it does a large adsorbed molecule, far too high. The methods' agreement is therefore also counted without it."], "members": [{"member": "Hf", "r²SCAN+rVV10": -1.55, "rev-vdW-DF2": -1.32, "RPBE": 0.4}, {"member": "Si", "note": "Its own record lists a doubt.", "r²SCAN+rVV10": -0.4, "rev-vdW-DF2": -0.35, "RPBE": 0.23}, {"member": "Ti", "note": "Its own record lists a doubt.", "r²SCAN+rVV10": -1.14, "rev-vdW-DF2": -0.89, "RPBE": -0.28}, {"member": "Zr", "r²SCAN+rVV10": -1.65, "rev-vdW-DF2": -1.43, "RPBE": 0.32}], "agreement": {"margin": 0.03, "all methods but RPBE": {"on_each_member's_sign": {"agree": 4, "disagree": 0}, "on_each_pair's_order": {"agree": 6, "disagree": 0}}, "all methods": {"on_each_member's_sign": {"agree": 1, "disagree": 3}, "on_each_pair's_order": {"agree": 2, "disagree": 4}}, "rev-vdW-DF2 against r²SCAN+rVV10": {"on_each_member's_sign": {"agree": 4, "disagree": 0}, "on_each_pair's_order": {"agree": 6, "disagree": 0}, "mean_difference": 0.187, "mean_absolute_difference_as_percent_of_the_mean_size": 15.8, "mean_absolute_difference_in_changes_between_members_as_percent_of_their_mean_size": 14.7}, "RPBE against r²SCAN+rVV10": {"on_each_member's_sign": {"agree": 1, "disagree": 3}, "on_each_pair's_order": {"agree": 2, "disagree": 4}, "mean_difference": 1.35, "mean_absolute_difference_as_percent_of_the_mean_size": 114.1, "mean_absolute_difference_in_changes_between_members_as_percent_of_their_mean_size": 122.8}}}, {"quantity": "the reaction energy, in eV", "methods_and_checks": ["Plane-wave PAW DFT on slabs in the DFT code, with no zero-point terms. A learned potential proposed the structures, r²SCAN+rVV10 converged them, and any other method is a single point on those. This sort of step missed our check against measurements. Against 4 measured apparent activation energies, of silanes with silica's OH and of water with Al–CH₃, with zero-point terms added, r²SCAN+rVV10 was off by 0.27 eV on average (31% of their mean size), and too low in 2. On the same structures the error was 0.26 eV (30%) in HSE06-D3(BJ), 0.28 eV (33%) in rev-vdW-DF2, 0.48 eV (56%) in RPBE. Of 5 differences over 0.3 eV between those cases, r²SCAN+rVV10 had the right sign in 3, and was off by 0.45 eV (55%) on average. One reference was measured in supercritical CO₂, and one is our slope through two measured rates. No barrier of a metal precursor, or on a nitride, was checked. As a rough test of energies, one molecule's ligand exchanges in r²SCAN+rVV10 released this share of a whole cycle's measured heat, which includes the film's condensation: 72% for Al₂O₃. RPBE has no dispersion term, so can put a state that dispersion binds, as it does a large adsorbed molecule, far too high. The methods' agreement is therefore also counted without it."], "members": [{"member": "Hf", "r²SCAN+rVV10": -1.2, "rev-vdW-DF2": -1.04, "RPBE": 0.06}, {"member": "Si", "note": "Its own record lists a doubt.", "r²SCAN+rVV10": -0.65, "rev-vdW-DF2": -0.62, "RPBE": 0.28}, {"member": "Ti", "note": "Its own record lists a doubt.", "r²SCAN+rVV10": -0.82, "rev-vdW-DF2": -0.69, "RPBE": 0.37}, {"member": "Zr", "r²SCAN+rVV10": -1.15, "rev-vdW-DF2": -1.02, "RPBE": 0.09}], "agreement": {"margin": 0.03, "all methods but RPBE": {"on_each_member's_sign": {"agree": 4, "disagree": 0}, "on_each_pair's_order": {"agree": 5, "disagree": 0, "too_close_to_tell": 1}}, "all methods": {"on_each_member's_sign": {"agree": 0, "disagree": 4}, "on_each_pair's_order": {"agree": 4, "disagree": 1, "too_close_to_tell": 1}}, "rev-vdW-DF2 against r²SCAN+rVV10": {"on_each_member's_sign": {"agree": 4, "disagree": 0}, "on_each_pair's_order": {"agree": 5, "disagree": 0, "too_close_to_tell": 1}, "mean_difference": 0.112, "mean_absolute_difference_as_percent_of_the_mean_size": 11.8, "mean_absolute_difference_in_changes_between_members_as_percent_of_their_mean_size": 19.7}, "RPBE against r²SCAN+rVV10": {"on_each_member's_sign": {"agree": 0, "disagree": 4}, "on_each_pair's_order": {"agree": 4, "disagree": 1, "too_close_to_tell": 1}, "mean_difference": 1.16, "mean_absolute_difference_as_percent_of_the_mean_size": 120.9, "mean_absolute_difference_in_changes_between_members_as_percent_of_their_mean_size": 52.5}}}]}